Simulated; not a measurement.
{"material": "amorphous C₃₉B₃₇N₂₄ at 2.550 g/cm³", "family": "covalent amorphous films", "design": {"base": "C", "second": "B", "second_percent": 37, "third": "N", "third_percent": 24, "fourth": null, "fourth_percent": 0, "packing": 75}, "nominal_atomic_percent": {"B": 37.0, "C": 39.0, "N": 24.0}, "method": "One cell of this glass, which learned potentials quenched from the melt and DFT then relaxed. One cell's values scatter about the glass's. Springs hindered gas molecules from forming while it was hot, and where there is Si they also hinder any O from bonding to C or H. The density is an input. So fast a quench leaves far more dangling bonds than a real film has, and the composition may really crystallise or unmix. VASP then calculated the cells in r²SCAN+rVV10 at one k-point, without spin. A cell counts as relaxed if no force is over 0.15 eV/Å. A learned potential proposes how the ions follow a strain or a field, and directions in which it slides are pinned. That can leave one cell's modulus a fifth too high. The moduli are Voigt's averages, an upper bound. Neighbours are counted within 0.4 Å of the sum of their covalent radii but not across four-membered rings, and their means are over the atoms other than hydrogen. The mean bond length averages each kind of bond's median, and leaves out bonds to hydrogen. The formation energy is from the elements' crystals and molecules, whose runs had their own cutoff and k-meshes, with no correction. The electrons' responses are plain r²SCAN's. The spectrum is of independent electrons on a finer mesh, with the empty bands raised by HSE06's shift. The index is at 633 nm, from ε∞ in a finite field, with that spectrum's dispersion. A defect's absorption can pull a cell's index below √ε∞.", "check_against_measurements": {"summary": "Against measurements on deposited films, at their measured densities, this method's mean error, and its root-mean-square error in a change, were: Young's modulus 15% high and 31% (9 cases, and 4 with no value); index 31% high and 76% (10 cases, and 7 with no value); dielectric constant κ 4% low and 23% (13 cases, and 1 with no value). Over amorphous materials of all sorts, they were 1% high and 2% for 50 bond lengths, and 1% high and 13% for 53 coordination numbers. The index did no better than predicting no change. No formation energy or thermal conductivity was compared.", "properties": {"Young's modulus": {"bar": "missed, with an error in a change of 31%, against a bar of 22% and 143% for predicting no change", "least_change_taken_as_resolved": "37%"}, "dielectric constant κ": {"bar": "missed, with an error in a change of 23%, against a bar of 15% and 40% for predicting no change", "least_change_taken_as_resolved": "27%"}, "mean bond length": {"bar": "missed, with an error in a change of 2.7% among films, against a bar of 2% and 22% for predicting no change", "least_change_taken_as_resolved": "4%"}, "mean coordination number": {"bar": "missed, with an error in a change of 13% (15% among films), against a bar of 10% and 69% for predicting no change", "least_change_taken_as_resolved": "17%"}}, "failed": {"refractive index": "an error in a change of 76%, against a bar of 3.5% and 18% for predicting no change"}}, "atoms_in_the_cell": {"B": 36, "C": 38, "N": 24}, "density_g_per_cm3": 2.55, "youngs_modulus_gpa": 286.225, "mean_coordination": 3.163, "mean_bond_length_angstrom": 1.477, "formation_energy_ev_per_atom": -0.153, "pressure_gpa": 9.065, "bulk_modulus_gpa": 197.941, "shear_modulus_gpa": 113.672, "hse06_gap_between_levels_at_gamma_ev": 0.815, "failures": ["It gave no response to a field. The electrons didn't reach self-consistency."], "structure_from_the_learned_potential": {"cubic_cell_side_angstrom": 9.164, "positions_angstrom": {"B": [[0.985, 4.526, 6.293], [9.053, 8.774, 1.6], [5.44, 0.102, 7.117], [4.619, 5.153, 4.708], [5.154, 7.486, 4.336], [3.434, 4.188, 5.744], [4.848, 3.99, 0.653], [6.13, 0.454, 4.411], [8.58, 7.686, 6.466], [8.177, 1.822, 1.109], [7.92, 1.11, 7.877], [2.561, 5.631, 3.539], [1.658, 3.064, 7.473], [9.162, 5.778, 4.006], [5.552, 2.855, 3.083], [1.734, 6.304, 1.989], [6.271, 4.317, 6.35], [6.587, 5.555, 3.421], [0.739, 1.349, 8.882], [6.538, 0.932, 2.036], [7.236, 1.832, 5.66], [2.85, 8.402, 5.545], [6.569, 5.118, 8.315], [7.613, 7.57, 4.101], [4.442, 1.5, 5.853], [7.43, 3.884, 1.506], [1.548, 7.449, 7.512], [3.416, 8.633, 3.194], [4.429, 0.162, 1.116], [4.315, 6.946, 1.847], [9.143, 4.505, 8.866], [8.45, 2.95, 6.874], [3.138, 1.086, 8.191], [0.591, 0.405, 6.428], [6.656, 8.886, 0.426], [8.794, 2.268, 3.561]], "C": [[2.712, 5.453, 8.717], [7.314, 8.041, 7.238], [1.092, 4.1, 0.694], [0.064, 5.327, 5.477], [0.775, 3.344, 1.771], [0.999, 6.63, 0.688], [2.825, 7.514, 6.759], [3.531, 1.958, 4.58], [4.035, 2.627, 3.405], [1.199, 2.281, 3.823], [6.524, 7.259, 0.848], [1.749, 2.937, 2.704], [3.46, 3.702, 1.158], [6.379, 4.173, 2.784], [8.754, 8.148, 4.913], [7.748, 5.019, 0.218], [2.128, 1.591, 4.612], [3.113, 3.054, 2.398], [2.109, 9.013, 2.524], [6.983, 5.696, 6.767], [5.15, 7.608, 7.09], [3.965, 5.718, 8.152], [2.153, 0.178, 1.126], [8.311, 6.014, 6.334], [8.608, 2.908, 2.125], [7.786, 6.546, 0.637], [1.683, 0.34, 5.282], [3.964, 6.895, 7.257], [5.085, 4.954, 8.623], [6.404, 1.573, 3.402], [0.646, 8.77, 4.365], [1.611, 6.391, 8.629], [8.91, 7.276, 0.89], [5.931, 3.504, 1.598], [0.815, 8.854, 2.95], [2.456, 4.342, 0.425], [6.882, 0.014, 8.0], [6.387, 7.011, 7.129]], "N": [[5.549, 6.534, 1.266], [4.179, 1.06, 7.224], [0.53, 8.43, 7.281], [5.654, 0.769, 0.935], [3.829, 8.202, 4.493], [7.757, 0.383, 1.435], [1.838, 1.779, 8.038], [1.163, 5.846, 3.237], [8.538, 1.917, 8.874], [3.239, 0.443, 0.356], [4.322, 8.338, 2.142], [7.634, 1.768, 4.215], [7.174, 3.197, 6.34], [4.92, 4.248, 5.794], [6.339, 8.233, 4.177], [5.867, 0.968, 5.758], [5.399, 6.113, 4.055], [0.933, 0.35, 0.672], [3.217, 5.047, 4.603], [8.565, 1.441, 6.541], [3.151, 6.2, 2.311], [7.808, 6.267, 3.578], [2.285, 3.868, 6.499], [0.32, 3.814, 7.501]]}}, "structure_relaxed_by_dft": {"cubic_cell_side_angstrom": 9.164, "positions_angstrom": {"B": [[0.938, 4.479, 6.237], [9.087, 8.816, 1.596], [5.417, 0.069, 7.096], [4.646, 5.067, 4.742], [5.155, 7.465, 4.384], [3.409, 4.188, 5.752], [4.916, 4.053, 0.767], [6.118, 0.418, 4.384], [8.527, 7.683, 6.381], [8.205, 1.794, 1.069], [7.906, 1.068, 7.837], [2.626, 5.609, 3.503], [1.636, 3.034, 7.409], [0.067, 5.794, 3.967], [5.4, 2.809, 3.351], [1.839, 6.365, 1.969], [6.202, 4.243, 6.498], [6.652, 5.473, 3.697], [0.754, 1.367, 8.842], [6.537, 0.976, 2.072], [7.206, 1.823, 5.681], [2.827, 8.383, 5.558], [6.585, 5.198, 8.304], [7.6, 7.55, 4.007], [4.399, 1.443, 5.816], [7.539, 4.161, 1.327], [1.498, 7.37, 7.484], [3.427, 8.626, 3.204], [4.45, 0.197, 1.119], [4.411, 6.981, 1.889], [0.115, 4.629, 8.756], [8.411, 2.898, 6.957], [3.132, 1.074, 8.169], [0.584, 0.384, 6.44], [6.657, 8.925, 0.424], [8.704, 2.381, 3.525]], "C": [[2.737, 5.388, 8.697], [7.3, 8.018, 7.225], [1.13, 4.066, 0.624], [0.085, 5.35, 5.432], [0.745, 3.34, 1.697], [1.09, 6.697, 0.663], [2.808, 7.505, 6.796], [3.439, 1.877, 4.562], [3.918, 2.5, 3.376], [1.113, 2.279, 3.779], [6.595, 7.328, 0.874], [1.687, 2.9, 2.641], [3.499, 3.625, 1.152], [6.079, 4.136, 3.167], [8.699, 8.151, 4.848], [7.879, 5.159, 0.118], [2.029, 1.577, 4.603], [3.057, 2.95, 2.34], [2.131, 9.01, 2.521], [6.989, 5.658, 6.742], [5.149, 7.588, 7.097], [3.982, 5.701, 8.173], [2.172, 0.194, 1.126], [8.282, 6.023, 6.247], [8.51, 3.028, 2.018], [7.879, 6.643, 0.598], [1.636, 0.309, 5.284], [3.958, 6.883, 7.283], [5.134, 4.959, 8.663], [6.369, 1.62, 3.443], [0.619, 8.773, 4.356], [1.546, 6.251, 8.573], [9.006, 7.354, 0.847], [6.087, 4.06, 1.783], [0.829, 8.862, 2.939], [2.508, 4.278, 0.411], [6.864, 9.154, 7.996], [6.378, 6.954, 7.181]], "N": [[5.665, 6.583, 1.342], [4.17, 1.023, 7.202], [0.472, 8.35, 7.248], [5.668, 0.848, 0.965], [3.809, 8.162, 4.507], [7.765, 0.414, 1.462], [1.838, 1.756, 7.984], [1.231, 5.854, 3.179], [8.54, 1.873, 8.837], [3.252, 0.432, 0.338], [4.359, 8.384, 2.157], [7.591, 1.871, 4.229], [7.097, 3.11, 6.495], [4.875, 4.179, 5.878], [6.333, 8.217, 4.108], [5.835, 0.914, 5.728], [5.466, 6.089, 4.262], [0.951, 0.408, 0.676], [3.256, 4.965, 4.55], [8.557, 1.4, 6.528], [3.245, 6.214, 2.306], [7.844, 6.218, 3.521], [2.245, 3.851, 6.456], [0.301, 3.779, 7.455]]}}, "run_times": ["melt and quenches on learned NEPs in LAMMPS, and an anneal on PET-MAD-S 1.6, 6 runs (98 to 102 atoms): 2,907 to 8,451 s each on 4 vCPUs (AMD EPYC, Intel Xeon).", "r²SCAN+rVV10 relaxation in VASP, 5 runs (98 to 102 atoms): 489 to 882 s each on 16 vCPUs (AMD EPYC).", "r²SCAN response to a field in VASP (98 atoms): 1,289 s on 16 vCPUs (AMD EPYC).", "r²SCAN+rVV10 force constants in VASP (98 atoms): 905 s on 16 vCPUs (AMD EPYC).", "r²SCAN+rVV10 elastic constants in VASP, 5 runs (98 to 102 atoms): 480 to 1,002 s each on 16 vCPUs (AMD EPYC, Intel Xeon).", "HSE06 levels in VASP, 3 runs (98 to 102 atoms): 56 to 70 s each on 16 vCPUs (AMD EPYC).", "r²SCAN optical spectrum in VASP, 3 runs (98 to 102 atoms): 173 to 295 s each on 16 vCPUs (AMD EPYC, Intel Xeon).", "r²SCAN response to a field in VASP, with no result, 2 runs: 41 to 3,750 s each on 16 vCPUs (AMD EPYC)."]}